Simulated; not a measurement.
{"formula": "Mn2Pt6B", "space_group": "Fm-3m", "property": "orbital make-up of the electronic states", "method": {"name": "r²SCAN, with Löwdin's projections of the states", "program": "our DFT code", "known_error": "In our tests on 61 crystals, our DFT code and VASP agreed within 0.05 eV on a centre and 1 point on a share nine times in ten, but another choice of orbitals often changes a share by 10 to 60% of itself, and typically moves a centre by 0.1 eV, or by 0.3 for an early metal's d and 0.7 for a metal's p."}, "notes": ["Our DFT code projects the states on free atoms' orbitals, made orthogonal by Löwdin's method, and our own script averages over energy, so counts and shares are approximate.", "A shell's centre is the mean energy of the middle 80% of its filled states, over all its element's atoms, and its marks are the means around their 10% and 90% points. Its count includes its share of the bonds, so a formally empty shell has one too.", "Energies are from the Fermi level, and states are counted down to −12 eV, or −17 for B 2p. A shell may have gaps between its marks, so its centre is a mean and needn't be a level. Weight in a distant band can pull a mark far out, and the centre too.", "Densities of states are of both spins, and are converged to about 5%, except beside narrow peaks and in dips. Those at the Fermi level are averaged over about 0.1 eV, so beside a steep edge they take in its tail.", "The rest of the states lies in shells that aren't named, such as most elements' outer s, or in no orbital, as between the atoms. Most metals' empty p shells aren't projected on, so their neighbours' counts and shares take in part of that weight.", "These states are calculated without spin–orbit coupling, which would split Pt 5d.", "The remaining notes are on the crystal's structure and ground state.", "r²SCAN can give a metal moments that are too large, or that the real one lacks, and can choose the wrong order."], "caution": "The crystal's structure or ground state is in some doubt; see the notes after the results.", "values": {"filled_shells": {"Mn 3d": {"electrons_per_atom": 5.4, "centre_eV": -3.09, "lower_mark_eV": -5.0, "upper_mark_eV": -1.3}, "Pt 5d": {"electrons_per_atom": 9.0, "centre_eV": -3.47, "lower_mark_eV": -6.0, "upper_mark_eV": -1.0}, "B 2p": {"electrons_per_atom": 2.6, "centre_eV": -6.0, "lower_mark_eV": -8.0, "upper_mark_eV": -1.8}}, "states_at_the_fermi_level_per_eV_per_atom": 0.41, "mean_states_per_eV_per_atom_in_ranges_from_the_fermi_level": {"−1.5 to 0 eV": 0.87, "−0.3 to 0 eV": 0.53, "0 to 0.3 eV": 0.29, "0 to 1.5 eV": 0.3}, "shares_at_the_fermi_level_percent": {"Pt 5d": 74, "Mn 3d": 6, "B 2p": 4, "the rest": 16}, "states_at_the_fermi_level_per_eV_per_atom_of_its_element": {"Mn 3d": 0.11, "Pt 5d": 0.45, "B 2p": 0.15}}, "structure": {"cell": {"a": 8.064}, "sites": [["Mn", "8c", 0.25, 0.25, 0.25], ["Pt", "24e", 0.2574, 0, 0], ["B", "4a", 0, 0, 0]], "relaxed_in": "r²SCAN", "starting_structure": "a calculated one from the Alexandria database"}, "ground_state": {"method": "r²SCAN", "program": "our DFT code", "energy_above_hull_meV_per_atom": 0, "magnetic_order": "ferromagnetic", "kind_of_order_is_decided_in_this_method": false}, "notes_on_the_results": {"notes": ["Within 1.5 eV of the Fermi level the density of states, per eV and atom and averaged over about 0.1 eV, is highest (1.47) at −1.20 eV. Within 1.5 eV of the Fermi level it is lowest (0.067) at +0.55 eV.", "The remaining notes are on the crystal's structure and ground state.", "The magnetic order is undecided, since the lowest states are too close to rank with confidence."]}, "run_times": {"this_property": ["Our DFT code, r²SCAN single point with density of states (9 atoms, 8×8×8 k-mesh, 14×14×14 k-mesh for the density of states, spin-polarised): 18 s on 16 vCPUs (AMD EPYC)."]}}